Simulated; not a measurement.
{"formula": "Fe3O2(BO3)", "space_group": "P2/m", "property": "electric field gradients and quadrupole couplings", "method": {"name": "r²SCAN+U (U = 2.5 eV on Fe)", "program": "dft", "known_error": "In our tests on 74 crystals, none a known magnet or with a U, 83 quadrupole couplings lay typically 10% from the measured ones, but small ones can be far off, and in four salts with nearly degenerate d orbitals Fe's Mössbauer splittings were mostly 1.6 to 3 times too large."}, "notes": ["The gradients are for atoms at rest. Vzz is the tensor's principal value of largest size. A coupling is the size of eQVzz/h, for the isotope's tabulated quadrupole moment Q (Stone, IAEA, INDC(NDS)-0833, 2021). A site's number counts its element's sites in the structure's order.", "The gradients are those of the magnetic state, whose order, uneven filling of the orbitals or slight distortion can give a site a gradient or an asymmetry that the structure's symmetry forbids. Where it makes a site's atoms differ, the largest is given. An NQR line leaves out the hyperfine field of that order, which would split it.", "The remaining notes are on the crystal's structure and ground state.", "In our tests on oxides, the gap in r²SCAN with a U missed measured ones by 0.5 eV on average, and was about as often too wide as too narrow.", "r²SCAN+U can choose the wrong magnetic order, or give one to a crystal that really has none."], "caution": "Some of these results are doubtful; see the notes after them.", "values": {"sites": {"Fe1": {"Vzz_1e21_V_per_m2": -3.37, "asymmetry": 0.7}, "Fe2": {"Vzz_1e21_V_per_m2": -3.87, "asymmetry": 0.92}, "Fe3": {"Vzz_1e21_V_per_m2": 12.8, "asymmetry": 0.59}, "Fe4": {"Vzz_1e21_V_per_m2": 13.0, "asymmetry": 0.14}, "Fe5": {"Vzz_1e21_V_per_m2": 12.8, "asymmetry": 0.07}, "B": {"Vzz_1e21_V_per_m2": 2.65, "asymmetry": 0.04, "Vzz_axis": "along b", "isotope": "11B", "quadrupole_coupling_size_MHz": 2.6, "highest_NQR_line_MHz": 1.3}, "O1": {"Vzz_1e21_V_per_m2": 5.39, "asymmetry": 0.36, "isotope": "17O", "quadrupole_coupling_size_MHz": 3.34, "highest_NQR_line_MHz": 0.978}, "O2": {"Vzz_1e21_V_per_m2": 5.19, "asymmetry": 0.3, "isotope": "17O", "quadrupole_coupling_size_MHz": 3.21, "highest_NQR_line_MHz": 0.948}, "O3": {"Vzz_1e21_V_per_m2": 5.3, "asymmetry": 0.57, "isotope": "17O", "quadrupole_coupling_size_MHz": 3.28, "highest_NQR_line_MHz": 0.932}, "O4": {"Vzz_1e21_V_per_m2": 0.99, "asymmetry": 0.93, "isotope": "17O", "quadrupole_coupling_size_MHz": 0.61, "highest_NQR_line_MHz": 0.163}, "O5": {"Vzz_1e21_V_per_m2": 3.37, "asymmetry": 0.78, "isotope": "17O", "quadrupole_coupling_size_MHz": 2.09, "highest_NQR_line_MHz": 0.572}}}, "structure": {"cell": {"a": 5.499, "b": 3.083, "c": 10.66, "beta": 93.3}, "sites": [["Fe", "1a", 0, 0, 0], ["Fe", "1c", 0, 0, 0.5], ["Fe", "1d", 0.5, 0, 0], ["Fe", "1h", 0.5, 0.5, 0.5], ["Fe", "2n", 0.2214, 0.5, 0.772], ["B", "2m", 0.2829, 0, 0.2573], ["O", "2m", 0.0591, 0, 0.1923], ["O", "2m", 0.2944, 0, 0.3872], ["O", "2m", 0.505, 0, 0.8048], ["O", "2n", 0.1807, 0.5, 0.5883], ["O", "2n", 0.2368, 0.5, 0.9687]], "relaxed_in": "r²SCAN+U (U = 2.5 eV on Fe)", "starting_structure": "a calculated one from the Materials Project"}, "ground_state": {"method": "r²SCAN+U", "program": "dft", "energy_above_hull_meV_per_atom": 0, "magnetic_order": "antiferromagnetic", "kind_of_order_is_decided_in_this_method": false}, "notes_on_the_results": {"notes": ["Among the atoms of B, Vzz lies along 2 different directions.", "By Löwdin's projections, B's p orbital along the axis of Vzz holds 0.54 electrons, and the two across it 0.64 each on average. These counts move charge from anions to cations, so they compare only between sites with like neighbours, and to about 0.03 electron. In our tests an imbalance of under 0.2 electron followed the gradient poorly.", "Where the asymmetry is near 1, Vzz's sign and axis say little.", "The remaining notes are on the crystal's structure and ground state.", "The lowest calculated mixture of competing phases rests on the fitted energy of Fe, with which that metal's compounds are usually off by 0.1 eV for each of its atoms, and seldom by over 0.3. Alloys and other metal-rich compounds of Fe are left out in r²SCAN+U, and one of them might lower the mixture.", "The magnetic order is undecided, since the lowest states are too close to rank with confidence.", "In its magnetic order, a distortion shifts atoms by up to 0.03 Å, which is averaged out in the structure that is given.", "The electrons with a U may settle in several states, and this is the lowest that a search found in this cell."]}, "run_times": {"this_property": ["r²SCAN+U single point with electric field gradients (36 atoms, 108 k-points, spin-polarised): 1.8 min on 16 vCPUs (AMD EPYC).", "r²SCAN+U single point (36 atoms, 108 k-points, spin-polarised): 2.4 min on 16 vCPUs (AMD EPYC).", "Together these used 67 vCPU-minutes."]}}